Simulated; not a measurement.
{"formula": "C10H12CoN2O6S", "space_group": "C2/c", "property": "Bader charges", "method": {"name": "r²SCAN+rVV10, with Bader's analysis of the density", "program": "our DFT code", "known_error": "In our tests on over 100 crystals, our DFT code's and VASP's mean charges of an element differed by 0.01 e in the median, and by about 0.3 e at most, in perchlorates, where our DFT code's match a calculation with all the electrons."}, "notes": ["Sites are numbered by element in the order of the structure's list, and are given only where an element's atoms differ by 0.05 e or more.", "A Bader charge is not an oxidation state: in a salt it's usually smaller, and in an alloy it also counts how the atoms share the space.", "Our own script averages the atoms' charges, and gives any maximum of the density on a bond between two like atoms of a non-metal or metalloid to those atoms.", "The remaining notes are on the crystal's structure and ground state.", "Without a U, the gap in r²SCAN+rVV10 of a compound with moments on an open d shell can be several times too narrow.", "r²SCAN+rVV10 can choose the wrong magnetic order, or give one to a crystal that really has none."], "values": {"mean_charges_e": {"N": -1.33, "H": 0.28, "Co": 1.43, "C": 0.2, "O": -1.37, "S": 4.06}, "charges_of_unlike_sites_e": {"H1": 0.12, "H2": 0.64, "H3": 0.64, "H4": 0.09, "H5": 0.12, "H6": 0.07, "C1": 0.52, "C2": -0.02, "C3": 0.53, "C4": -0.01, "C5": -0.01, "O1": -1.42, "O2": -1.42, "O3": -1.26}, "mean_basin_volumes_Å3": {"N": 12.7, "H": 4.6, "Co": 9.3, "C": 10.0, "O": 16.6, "S": 3.7}}, "structure": {"cell": {"a": 15.221, "b": 12.656, "c": 6.563, "beta": 104.83}, "sites": [["N", "8f", 0.0878, 0.1465, 0.2707], ["H", "8f", 0.0693, 0.1189, 0.7696], ["H", "8f", 0.0881, 0.458, 0.3083], ["H", "8f", 0.0986, 0.3968, 0.1113], ["H", "8f", 0.2043, 0.2336, 0.3025], ["H", "8f", 0.1944, 0.4232, 0.6667], ["H", "8f", 0.2357, 0.1037, 0.8197], ["Co", "4e", 0, 0.2727, 0.25], ["C", "8f", 0.0495, 0.0501, 0.2631], ["C", "8f", 0.1011, 0.0419, 0.7794], ["C", "8f", 0.1776, 0.1539, 0.2967], ["C", "8f", 0.1941, 0.0333, 0.8064], ["C", "8f", 0.2335, 0.0662, 0.3156], ["O", "8f", 0.0238, 0.2735, 0.5883], ["O", "8f", 0.0788, 0.4092, 0.8527], ["O", "8f", 0.0991, 0.3866, 0.2611], ["S", "4e", 0, 0.6587, 0.25]], "relaxed_in": "r²SCAN+rVV10", "starting_structure": "a measured one from the Crystallography Open Database"}, "ground_state": {"method": "r²SCAN+rVV10", "program": "our DFT code", "energy_above_hull_meV_per_atom": 180, "magnetic_order": "antiferromagnetic"}, "notes_on_the_results": {"notes": ["The basins leave out 4% of the cell, where the density is under 0.001 electrons per bohr³."]}, "run_times": {"this_property": ["Our DFT code, r²SCAN+rVV10 single point with Bader charges (128 atoms, 48 k-points, spin-polarised): 6.6 min on 16 vCPUs (AMD EPYC)."]}}